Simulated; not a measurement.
{"formula": "LaRhO3", "space_group": "Cmcm", "property": "spin–orbit splittings at the band edges", "method": {"name": "r²SCAN with spin–orbit coupling", "program": "dft", "known_error": "In our tests on 11 semiconductors with no atom heavier than tellurium, r²SCAN's split-off energies were typically 5% under the measured ones (in Carrier and Wei, arXiv:cond-mat/0403409), while its gaps are usually too narrow, and its spin splittings have had only one test against measurement (Sakano et al., arXiv:1205.3005)."}, "notes": ["The bands, and so the gap, were made self-consistent with spin–orbit coupling, with no atom moved.", "The crystal has an inversion, which with time reversal keeps every level twofold, so no band's spins are split.", "Coordinates of k are in the reciprocal axes of the conventional cell."], "caution": "The crystal's structure or ground state is in some doubt; see the notes after the results.", "values": {"r²SCAN_gap_without_the_coupling_eV": 0.9, "r²SCAN_gap_with_the_coupling_eV": 0.92, "valence_top_at": "near k = (0.54, 0.02, 0.01)", "conduction_bottom_at": "near k = (0.44, 0.98, 0.04)", "valence_spin_splitting_meV": 0, "valence_spin_splitting_coefficient_α_eV_Å": 0, "conduction_spin_splitting_meV": 0, "conduction_spin_splitting_coefficient_α_eV_Å": 0}, "measured": ["Measured on LaRhO3 (Pnma): band gap 1.35 eV."], "structure": {"cell": {"a": 3.313, "b": 9.733, "c": 7.65}, "sites": [["La", "4c", 0, 0.2475, 0.25], ["Rh", "4a", 0, 0, 0], ["O", "4c", 0, 0.9242, 0.25], ["O", "8f", 0, 0.3716, 0.5467]], "relaxed_in": "r²SCAN", "starting_structure": "a calculated one from the Alexandria database"}, "ground_state": {"method": "r²SCAN", "program": "dft", "energy_above_hull_meV_per_atom": 65, "magnetic_order": "none"}, "notes_on_the_results": {"notes": ["Without the coupling, neither edge is a threefold level that lies clear of the other bands, so no split-off energy is given.", "The remaining notes are on the crystal's structure and ground state.", "The crystal lies 65 meV per atom above another structure of this formula, a measured one (COD 4511446) in space group Pnma.", "In our tests on compounds of Rh, Ir, Pd, Pt or Au with oxygen or a halogen, so narrow a gap in r²SCAN was typically 45 to 65% narrower than HSE06's, which may itself be too wide."]}, "run_times": {"this_property": ["r²SCAN+SOC single point with band energies (10 atoms, 144 k-points, with a search for the band edges over many further k-points): 11 s on 16 vCPUs (AMD EPYC)."]}}